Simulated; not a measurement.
{"formula": "HfCrAl4", "space_group": "Pmma", "property": "altermagnetism and spin splitting", "method": {"name": "r²SCAN", "program": "dft", "known_error": "Its classing of a given order agreed with a second analysis for all 137 antiferromagnets in our tests, so it is as sure as the calculated order and structure."}, "notes": ["The values leave out spin–orbit coupling.", "The remaining notes are on the crystal's structure and ground state.", "r²SCAN puts the magnetic metals Cr, Fe and Co too low in energy beside many of their compounds, so one that has been made can seem unstable, most of all where that element is among its competing phases.", "r²SCAN can give a metal moments that are too large, or that the real one lacks, and can choose the wrong order."], "structure": {"cell": {"a": 7.665, "b": 3.945, "c": 6.575}, "sites": [["Hf", "2e", 0.25, 0, 0.3735], ["Cr", "2e", 0.25, 0, 0.7852], ["Al", "2a", 0, 0, 0], ["Al", "2f", 0.25, 0.5, 0.0459], ["Al", "4j", 0.0591, 0.5, 0.6839]], "relaxed_in": "r²SCAN", "starting_structure": "a guess, made by putting other elements into a known structure and scaling its cell"}, "values": {"is_altermagnet": false, "largest_spin_moment_within_a_sphere_μB": 1.9}, "ground_state": {"method": "r²SCAN", "program": "dft", "energy_above_hull_meV_per_atom": 255, "magnetic_order": "antiferromagnetic"}, "notes_on_the_results": {"notes": ["In the calculated order, spins are parallel out to 3.95 Å, and opposed in all of the Cr–Cr pairs at 4.76 Å and in none at 5.36 Å. The real crystal's pattern can be another.", "It isn't an altermagnet, since a translation takes one spin's atoms to the other's, which makes the two spins' bands the same at every k-point. None of the orders that were searched is one."]}}